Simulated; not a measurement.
{"formula": "MnFeCo2P2", "space_group": "Pmc2_1", "property": "orbital make-up of the electronic states", "method": {"name": "r²SCAN, with Löwdin's projections of the states", "program": "our DFT code", "known_error": "In our tests on 61 crystals, our DFT code and VASP agreed within 0.05 eV on a centre and 1 point on a share nine times in ten, but another choice of orbitals often changes a share by 10 to 60% of itself, and typically moves a centre by 0.1 eV, or by 0.3 for an early metal's d and 0.7 for a metal's p."}, "notes": ["Our DFT code projects the states on free atoms' orbitals, made orthogonal by Löwdin's method, and our own script averages over energy, so counts and shares are approximate.", "A shell's centre is the mean energy of the middle 80% of its filled states, over all its element's atoms, and its marks are the means around their 10% and 90% points. Its count includes its share of the bonds, so a formally empty shell has one too.", "Energies are from the Fermi level, and states are counted down to −12 eV, or −17 for P 3p. A shell may have gaps between its marks, so its centre is a mean and needn't be a level. Weight in a distant band can pull a mark far out, and the centre too.", "Densities of states are of both spins, and are converged to about 5%, except beside narrow peaks and in dips. Those at the Fermi level are averaged over about 0.1 eV, so beside a steep edge they take in its tail.", "The rest of the states lies in shells that aren't named, such as most elements' outer s, or in no orbital, as between the atoms. Most metals' empty p shells aren't projected on, so their neighbours' counts and shares take in part of that weight.", "The remaining notes are on the crystal's structure and ground state.", "r²SCAN puts the magnetic metals Cr, Fe and Co too low in energy beside many of their compounds, so one that has been made can seem unstable, most of all where that element is among its competing phases.", "r²SCAN can give a metal moments that are too large, or that the real one lacks, and can choose the wrong order."], "structure": {"cell": {"a": 3.464, "b": 6.467, "c": 5.925}, "sites": [["Mn", "2a", 0, 0.0855, 0], ["Fe", "2b", 0.5, 0.1905, 0.33], ["Co", "2a", 0, 0.3165, 0.6189], ["Co", "2b", 0.5, 0.4104, 0.9386], ["P", "2a", 0, 0.3815, 0.2536], ["P", "2b", 0.5, 0.1269, 0.7033]], "relaxed_in": "r²SCAN", "starting_structure": "a calculated one, made by putting other elements into a structure from the Materials Project or the Crystallography Open Database and relaxing it with the learned potential PET-OMat"}, "values": {"filled_shells": {"Mn 3d": {"electrons_per_atom": 5.7, "centre_eV": -2.86, "lower_mark_eV": -5.4, "upper_mark_eV": -1.0}, "Fe 3d": {"electrons_per_atom": 7.1, "centre_eV": -2.06, "lower_mark_eV": -5.1, "upper_mark_eV": -0.6}, "Co 3d": {"electrons_per_atom": 7.9, "centre_eV": -2.3, "lower_mark_eV": -4.9, "upper_mark_eV": -0.8}, "P 3p": {"electrons_per_atom": 3.8, "centre_eV": -5.66, "lower_mark_eV": -7.6, "upper_mark_eV": -2.8}}, "states_at_the_fermi_level_per_eV_per_atom": 0.19, "mean_states_per_eV_per_atom_in_ranges_from_the_fermi_level": {"−1.5 to 0 eV": 1.11, "−0.3 to 0 eV": 0.34, "0 to 0.3 eV": 0.15, "0 to 1.5 eV": 0.61}, "shares_at_the_fermi_level_percent": {"Co 3d": 48, "Fe 3d": 21, "Mn 3d": 14, "P 3p": 8, "the rest": 8}, "states_at_the_fermi_level_per_eV_per_atom_of_its_element": {"Mn 3d": 0.16, "Fe 3d": 0.23, "Co 3d": 0.27, "P 3p": 0.047}}, "ground_state": {"method": "r²SCAN", "program": "our DFT code", "energy_above_hull_meV_per_atom": 53, "magnetic_order": "ferromagnetic"}, "notes_on_the_results": {"notes": ["Within 1.5 eV of the Fermi level the density of states, per eV and atom and averaged over about 0.1 eV, is highest (1.80) at −1.35 eV. Within 1.5 eV of the Fermi level it is lowest (0.13) at +0.15 eV.", "The remaining notes are on the crystal's structure and ground state.", "Another structure of this formula, one from our own calculations in space group P2_1/m, lies 53 meV per atom below the crystal."]}, "run_times": {"this_property": ["Our DFT code, r²SCAN single point with density of states (12 atoms, 360 k-points, 2,090-point k-mesh for the density of states, spin-polarised): 2.6 min on 16 vCPUs (AMD EPYC)."]}}